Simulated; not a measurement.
{"formula": "Ru2InSn", "space_group": "P4/mmm", "property": "Bader charges", "method": {"name": "r²SCAN, with Bader's analysis of the density", "program": "our DFT code", "known_error": "In our tests on over 100 crystals, our DFT code's and VASP's mean charges of an element differed by 0.01 e in the median, and by about 0.3 e at most, in perchlorates, where our DFT code's match a calculation with all the electrons."}, "notes": ["A Bader charge is not an oxidation state: in a salt it's usually smaller, and in an alloy it also counts how the atoms share the space.", "Our own script averages the atoms' charges, and gives any maximum of the density on a bond between two like atoms of a non-metal or metalloid to those atoms.", "Electrons between the atoms, as in an electride, count as an atom's unless the density has a maximum there.", "The values leave out spin–orbit coupling."], "structure": {"cell": {"a": 3.194, "c": 6.415}, "sites": [["Ru", "2g", 0, 0, 0.2587], ["In", "1c", 0.5, 0.5, 0], ["Sn", "1d", 0.5, 0.5, 0.5]], "relaxed_in": "r²SCAN", "starting_structure": "a calculated one from the Alexandria database"}, "values": {"mean_charges_e": {"Ru": -0.65, "In": 0.61, "Sn": 0.69}, "mean_basin_volumes_Å3": {"Ru": 17.7, "In": 15.0, "Sn": 15.0}}, "ground_state": {"method": "r²SCAN", "program": "our DFT code", "energy_above_hull_meV_per_atom": 63, "magnetic_order": "none"}, "run_times": {"this_property": ["Our DFT code, r²SCAN single point with Bader charges (4 atoms, 3,150 k-points): 21 s on 4 vCPUs (Intel Xeon)."]}}